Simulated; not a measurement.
{"formula": "AgPuTiS4", "space_group": "Imma", "property": "magnetic ground state among collinear orders", "method": {"name": "r²SCAN", "program": "dft", "known_error": "On compounds of Ce, Yb and the actinides in our tests, it told rightly whether a magnet has a net moment or is an antiferromagnet in 29 of 41, and gave moments to 30 of 43 that have no magnetic order."}, "notes": ["The moments are spins alone, and a site's is that within a sphere whose radius is about 0.4 of its atom's shortest bond.", "A label such as S1 counts that element's sites, in the structure's order.", "The values with spin–orbit coupling rest on a further run, with no atom moved and the spins started along c. All the others leave it out. A small change in an actinide's spin doesn't show that the coupling matters little.", "The polarisation is averaged over about 0.1 eV.", "A partly filled 5f shell has several states in r²SCAN, and a calculation can end in one that is up to 0.1 eV per atom above the lowest, with another gap and another ranking of the magnetic orders.", "The moments on plutonium are the spins alone, without the orbital moment, which opposes the spin and is usually as large or larger. The real moments on plutonium, and their order, may be quite different, or they may vanish. With five 5f electrons plutonium's real moment is about 1 μB at most, and with six it is zero, so a larger spin here doesn't mean a larger real moment.", "r²SCAN can give a metal moments that are too large, or that the real one lacks, and can choose the wrong order."], "caution": "Some of these results are doubtful; see the notes after them.", "values": {"magnetic_order": "ferromagnetic", "kind_of_order_is_decided_in_this_method": true, "net_moment_μB_per_formula_unit": 5.0, "magnetisation_T": 0.37, "site_moments_μB": {"Pu": 4.49, "Ti": 0.28, "S1": -0.04, "S2": -0.07}, "spin_polarisation_at_fermi_level_percent": 96, "with_spin_orbit": {"sizes_of_spin_moments_μB": {"Pu": 4.28, "Ti": 0.32}, "net_spin_moment_μB_per_formula_unit": 4.84}, "without_it_on_the_same_k_points": {"sizes_of_spin_moments_μB": {"Pu": 4.5, "Ti": 0.27}, "net_spin_moment_μB_per_formula_unit": 4.99}, "list_of_orders": [{"order": "parallel spins", "energy_meV_per_magnetic_atom": 0}, {"order": "spins opposed in none of the Pu–Pu pairs at 4.03 Å, 1/4 at 6.48 Å and half at 7.24 Å", "energy_meV_per_magnetic_atom": 6.7}, {"order": "spins opposed in none of the Pu–Pu pairs at 4.03 Å, half at 6.48 Å and all at 7.24 Å", "energy_meV_per_magnetic_atom": 12.8}, {"order": "spins opposed in half of the Pu–Pu pairs at 4.03 Å, half at 6.48 Å and none at 7.24 Å", "energy_meV_per_magnetic_atom": 15.5}, {"order": "spins opposed in all of the Pu–Pu pairs at 4.03 Å, all at 6.48 Å and none at 7.24 Å", "energy_meV_per_magnetic_atom": 24}]}, "structure": {"cell": {"a": 7.244, "b": 8.064, "c": 10.736}, "sites": [["Ag", "4e", 0, 0.25, 0.6477], ["Pu", "4a", 0, 0, 0], ["Ti", "4c", 0.25, 0.25, 0.25], ["S", "8h", 0, 0.0388, 0.2528], ["S", "8i", 0.2493, 0.25, 0.0231]], "relaxed_in": "r²SCAN", "starting_structure": "a calculated one from the Alexandria database"}, "ground_state": {"method": "r²SCAN", "program": "dft", "energy_above_hull_meV_per_atom": 13}, "notes_on_the_results": {"notes": ["By their coarse meshes of k-points, the list's energies can be several meV off.", "This is the lowest state found from nine collinear starts. The list's distances and energies, per Pu, are from rougher runs with fewer k-points, on the structure relaxed from parallel spins. With the full k-points, and relaxed only where that promised a gain, the best other state of short period (spins opposed in none of the pairs at 4.03 Å, half at 6.48 Å and all at 7.24 Å) lies 12.6 meV per Pu higher. An order that turns over less often, as with two layers up and two down, or unevenly, as with one spin in four, lies closer to parallel spins, at +6.6 meV per Pu with the full k-points, but isn't counted as the best other state. The list leaves out further states, from +20 up.", "It isn't a half-metal: the minority spin has a gap of 1.04 eV, but the bands that touch have opposite spins. r²SCAN puts the filled 5f levels of plutonium too high and the empty ones too low, which can close a gap, and then makes its magnetic order and spin polarisation unreliable.", "Spin–orbit coupling takes the ground state's density of states at the Fermi level from 0.42 to 0.56 per eV per atom."]}}